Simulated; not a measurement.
{"formula": "YbPtSi", "space_group": "Pnma", "property": "relaxed structure and formation energy", "method": {"name": "r²SCAN", "program": "our DFT code", "known_error": "On alloys and other crystals with few anions or none in our tests, it missed measured formation enthalpies by 0.05 eV per atom and volumes by 1.5% on average."}, "notes": ["A learned potential took the relaxation's first steps, and DFT finished it. No distortion of lower symmetry was looked for, except any that an order of spins or orbitals brings, so the crystal may be unstable against one.", "The values with spin–orbit coupling rest on a further run, with no atom moved. All the others leave it out. In our tests on six compounds, our DFT code and VASP differed by 0.01 eV per atom on average in the coupling's effect on the formation energy.", "The hull is built from a list of measured and predicted phases of these elements, in the same method. Most of those were relaxed by a learned potential and then loosely by DFT, which in a few left the potential's cell as it was.", "In our tests the cohesive energies of 22 transition metals missed by 0.4 eV per atom on average, and a compound carries its elements' errors in proportion.", "The states at the Fermi level are averaged over about 0.1 eV.", "The formation energy is relative to fcc Yb, fcc Pt and diamond Si.", "r²SCAN binds trivalent Yb too weakly, by about 0.6 eV for each Yb atom beyond its usual error, and divalent YbCl₂ by 0.4, in our tests against measurement. It also puts Yb's filled 4f levels too high, which narrows the gap of a compound of divalent Yb or closes it."], "caution": "Some of these results are doubtful; see the notes after them.", "values": {"formation_energy_eV_per_atom": -1.155, "energy_above_hull_meV_per_atom": 0, "cohesive_energy_eV_per_atom": 5.28, "band_gap_eV": 0.0, "states_at_fermi_level_per_eV_per_atom": 0.94, "unenhanced_sommerfeld_coefficient_mJ_per_K2_per_mol_of_atoms": 2.22, "density_g_per_cm3": 12.04, "volume_Å3_per_atom": 18.22, "magnetic_order": "none", "list_of_orders": [{"order": "spins opposed in 3/4 of the Yb–Yb pairs at 3.58 Å and none at 7.28 Å (0.3 μB on Yb)", "energy_meV_per_magnetic_atom": -0.4}, {"order": "spins opposed in half of the Yb–Yb pairs at 3.58 Å and all at 7.28 Å (0.3 μB on Yb)", "energy_meV_per_magnetic_atom": -0.3}, {"order": "no moments", "energy_meV_per_magnetic_atom": 0}, {"order": "spins opposed in half of the Yb–Yb pairs at 3.58 Å and none at 7.28 Å (0.3 μB on Yb)", "energy_meV_per_magnetic_atom": 0.1}, {"order": "spins opposed in all of the Yb–Yb pairs at 3.58 Å and none at 7.28 Å (0.2 μB on Yb)", "energy_meV_per_magnetic_atom": 0.9}], "formation_energy_with_spin_orbit_eV_per_atom": -1.176, "band_gap_with_spin_orbit_eV": 0.0, "states_at_fermi_level_with_spin_orbit_per_eV_per_atom": 1.89, "dimensions_of_bonding": 3, "is_polar": false, "nearest_neighbours_Å": {"Pt–Si": 2.5, "Yb–Pt": 2.95}, "neighbours": {"Yb": "6 Pt at 2.95 to 3.19 Å, 6 Si at 2.97 to 3.17 Å and 4 Yb at 3.58 Å", "Pt": "4 Si (2 at 2.50, 1 at 2.51 and 1 at 2.66 Å) and 6 Yb at 2.95 to 3.19 Å", "Si": "4 Pt (2 at 2.50, 1 at 2.51 and 1 at 2.66 Å) and 6 Yb at 2.97 to 3.17 Å"}, "shortest_distances_of_other_pairs_Å": {"Si–Si": 3.57, "Pt–Pt": 3.72}, "lowest_mixture_of_other_formulas": [{"formula": "Yb2Pt2Si", "space_group": "C2/c", "share_of_atoms": 0.476, "formation_energy_eV_per_atom": -1.174, "structure_is_from": "OQMD"}, {"formula": "Yb2PtSi3", "space_group": "P6/mmm", "share_of_atoms": 0.286, "formation_energy_eV_per_atom": -0.965, "structure_is_by_analogy": true}, {"formula": "YbPt2Si2", "space_group": "P4/nmm", "share_of_atoms": 0.238, "formation_energy_eV_per_atom": -1.083, "structure_is_by_analogy": true}], "energy_above_that_mixture_meV_per_atom": -62}, "structure": {"cell": {"a": 6.995, "b": 4.293, "c": 7.28}, "sites": [["Yb", "4c", 0.0047, 0.25, 0.1968], ["Pt", "4c", 0.3035, 0.25, 0.9107], ["Si", "4c", 0.1833, 0.25, 0.5855]], "relaxed_in": "r²SCAN", "before_relaxation": {"source": "a calculated one from the Materials Project", "space_group": "Pnma", "cell": {"a": 7.081, "b": 4.36, "c": 7.197}, "sites": [["Yb", "4c", 0.0122, 0.25, 0.1848], ["Pt", "4c", 0.3042, 0.25, 0.895], ["Si", "4c", 0.1678, 0.25, 0.5773]]}}, "notes_on_the_results": {"notes": ["Another structure of this formula, one built by analogy with a form of GdPtSi, in space group I4_1md, lies 7 meV per atom above the crystal.", "The relaxed crystal is itself among the listed phases, one from the Materials Project, and the Materials Project or the COD lists a sample in its space group.", "This is the lowest state found from 15 collinear starts. The list's distances and energies, per Yb, are from rougher runs with fewer k-points, on the structure relaxed from parallel spins. With the two compared states relaxed and with the full k-points, the lowest of them no longer lies lower. The list leaves out further states, from +0.3 up.", "Spin–orbit coupling's change in the states at the Fermi level is so large that it may come from a sharp peak in the density of states, and is then unreliable."]}, "run_times": {"relaxation_and_ground_state": ["Our DFT code, r²SCAN single point, 11 runs (12 atoms): from 27 s (192 k-points, light settings) to 6.3 min (160 k-points, spin-polarised, light settings) on 4 vCPUs (AMD EPYC), summing to 24 min.", "Our DFT code, r²SCAN single point, 12 runs: from 24 s (12 atoms, 432 k-points) to 15 min (24 atoms, 80 k-points, spin-polarised, light settings) on 16 vCPUs, summing to 67 min.", "Our DFT code, r²SCAN single point, 2 runs (24 atoms, 216 k-points, spin-polarised): 11 to 66 min each on 32 vCPUs (AMD EPYC).", "Our DFT code, r²SCAN relaxation, 3 runs (6 steps): from 45 s (12 atoms, 160 k-points) to 17 min (24 atoms, 216 k-points, spin-polarised) on 16 vCPUs (AMD EPYC), summing to 33 min.", "Our DFT code, r²SCAN relaxation (24 atoms, 216 k-points, spin-polarised, 6 steps): 1.7 h on 32 vCPUs (AMD EPYC).", "Our DFT code, r²SCAN single point, with its SCF unconverged (24 atoms, 216 k-points, spin-polarised): 8.7 min on 16 vCPUs (AMD EPYC).", "Our DFT code, r²SCAN relaxation, with its SCF unconverged (24 atoms, 216 k-points, spin-polarised): 7.4 min on 16 vCPUs (AMD EPYC).", "Our DFT code, r²SCAN single point with band energies (12 atoms, 192 k-points, bands at 198 k-points): 27 s on 16 vCPUs (AMD EPYC).", "Our DFT code, r²SCAN single point with density of states (12 atoms, 108 k-points, 864-point k-mesh for the density of states): 16 s on 16 vCPUs (AMD EPYC).", "Our DFT code, r²SCAN+SOC single point with density of states (12 atoms, 108 k-points, 864-point k-mesh for the density of states): 4.5 min on 16 vCPUs (AMD EPYC).", "Together these used 130 vCPU-hours."]}}